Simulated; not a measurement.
{"formula": "NiTiF6", "space_group": "Fm-3m", "property": "effective masses", "method": {"name": "r²SCAN+U without spin–orbit coupling or phonons, as the bare bands' conductivity masses, averaged over each edge's carriers at 300 K", "program": "The DFT code and BoltzTraP2 26.3.1"}, "notes": ["The distance to the next band is the least at one k-point, among the states within 0.1 eV of the edge.", "The masses are averaged over magnetic domains.", "The moments are held in their order, which a real crystal may have lost at 300 K. Another order, even of nearly the same energy, can halve or double a heavy mass.", "These masses can depend strongly on the U, and with the same U two codes differed by a quarter in one of our tests. Real carriers in such a crystal may hop as small polarons, which are left out.", "The remaining notes are on the crystal's structure and ground state.", "In our tests on five chlorides and bromides, the gap in r²SCAN with a U was up to 1.5 eV too narrow. We have tested no fluoride, whose gap may be several eV too narrow.", "r²SCAN+U can choose the wrong magnetic order, or give one to a crystal that really has none."], "caution": "Some of these results are doubtful; see the notes after them.", "structure": {"cell": {"a": 7.72}, "sites": [["Ni", "4a", 0, 0, 0], ["Ti", "4b", 0.5, 0.5, 0.5], ["F", "24e", 0.2578, 0, 0]], "relaxed_in": "r²SCAN+U (U = 2.4 eV on Ni and 1.4 eV on Ti)", "starting_structure": "a calculated one from the Alexandria database"}, "values": {"electron_mass_mₑ": 34, "electron_density_of_states_mass_mₑ": 37, "effective_density_of_conduction_states_at_300_K_per_cm3": 5.6e+21, "distance_to_the_next_conduction_band_of_its_spin_eV": 0.0, "hole_mass_mₑ": 12, "hole_density_of_states_mass_mₑ": 30, "effective_density_of_valence_states_at_300_K_per_cm3": 4.1e+21, "distance_to_the_next_valence_band_of_its_spin_eV": 0.0}, "ground_state": {"method": "r²SCAN+U", "program": "dft", "energy_above_hull_meV_per_atom": 11, "magnetic_order": "antiferromagnetic"}, "notes_on_the_results": {"notes": ["The magnetic cell is twice as large as the crystal's primitive cell. That folds the bands, so the next band can be the same one, brought from another wavevector.", "The remaining notes are on the crystal's structure and ground state.", "The crystal lies 11 meV per atom above another structure of this formula, one from our own calculations in space group R-3."], "on_the_method": {"known_error": "We have no test on magnets or on bands as narrow as its electrons' and holes', whose masses depend strongly on the functional and the U, and whose real carriers often hop as small polarons."}}, "run_times": {"this_property": ["r²SCAN+U single point with band energies, 5 runs (16 atoms, 256 k-points, spin-polarised): from 12 s (bands at 35 k-points) to 41 s (bands at 320 k-points) on 16 vCPUs (AMD EPYC), summing to 2.5 min.", "BoltzTraP2, band interpolation and Boltzmann transport (16 atoms, 18 bands, 399 irreducible k-points): 9 s on 4 vCPUs (Intel Xeon).", "Together these used 40 vCPU-minutes."]}}